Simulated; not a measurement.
{"material": "β-Al₁.₂₅In₀.₂₅Ga₀.₅O₃/β-Al₁.₅In₀.₅O₃ on β-Al₁.₅In₀.₅O₃(−201)", "family": "junctions of β-Ga₂O₃'s alloys", "design": {"substrate": "beta-Al1.5In0.5O3", "face": "-201", "first": "beta-Al1.25In0.25Ga0.5O3", "second": "beta-Al1.5In0.5O3"}, "junction": "β-Al₁.₂₅In₀.₂₅Ga₀.₅O₃/β-Al₁.₅In₀.₅O₃ on β-Al₁.₅In₀.₅O₃(−201)", "structure": "β-gallia", "substrate": "β-Al₁.₅In₀.₅O₃", "face": "(−201)", "method": {"program": "dft", "version": "0.2.0 for most permittivities and relaxations of superlattices", "settings": "PAW at 520 eV. Each layer is relaxed in r²SCAN as a strained bulk crystal. Its band edges are those of a dielectric-dependent hybrid, which is PBE0 with its share of exact exchange set once to the inverse of the layer's electronic permittivity in r²SCAN. r²SCAN adds the shifts from a finer k-mesh and from spin–orbit coupling. The potentials at the atoms of an r²SCAN superlattice line up the two layers, whose middles are held while the interfaces relax, and the barriers are the mean of its two interfaces'."}, "check_against_measurements": {"summary": "The barrier for electrons was compared with 10 measured junctions of β-(Al,Ga)₂O₃ on β-Ga₂O₃ (Bhuiyan et al., 2020, 2021 and 2023; Wakabayashi et al., 2018), each a valence offset from photoemission plus measured gaps, with up to 52% Al, which was rounded to eighths. Its mean error was 0.07 eV in a value and 0.12 eV in a change between two junctions, but nine of the ten come from one laboratory and are uncertain by 0.15 to 0.2 eV, and four are on (100), which isn't offered here since its calculated value depends by up to 0.2 eV on where the alloy's cell is cut. The barrier for holes, on which the type of alignment rests, failed its check, and the face's effect, alloys with In or more Al, other substrates and the gaps are unchecked.", "properties": {"barrier for electrons": {"bar": "met", "least_change_taken_as_resolved": "0.2 eV"}}, "failed": {"barrier for holes": "an error in a change of 0.133 eV, against a bar of 0.06 and 0.125 for predicting no change"}}, "warnings": "An alloy is one small ordered cell, the interfaces are undoped, and the atoms don't vibrate. Whether a layer could be grown, or would relax its strain, separate or take another structure, is untested.", "definitions": "The barrier for electrons is the second layer's conduction edge less the first's, and that for holes is the first's valence edge less the second's. Of the four methods, the last is the result, and the only one that the check against measurements speaks of. The substrate only sets the lattice in the plane. Strain is positive under tension, against a lattice that in an alloy is interpolated linearly between calculated ones.", "barriers_from_the_first_layer_into_the_second_eV": {"r²SCAN": {"electrons": 0.277, "holes": -0.159}, "HSE06": {"electrons": 0.236, "holes": -0.152}, "dielectric-dependent hybrid": {"electrons": 0.267, "holes": -0.084}, "that hybrid with spin–orbit coupling": {"electrons": 0.268, "holes": -0.083}}, "calculated_alignment": "between straddling and staggered, as one barrier is under 0.1 eV", "layers": [{"material": "β-Al₁.₂₅In₀.₂₅Ga₀.₅O₃", "is_an_ordered_model_of_an_alloy": true, "strains_along_the_cell_vectors_in_the_plane_percent": [1.3, 1.0], "principal_strains_in_the_plane_percent": [1.0, 1.3], "strain_along_the_growth_percent": -0.88, "mean_bonds_A": {"In–O": 2.135, "Al–O": 1.961, "Al–O in tetrahedra": 1.787, "Ga–O in tetrahedra": 1.842}, "electronic_permittivity_r2scan": 3.32, "share_of_exact_exchange": 0.301, "orbitals_of_the_edges_r2scan": {"valence": {"O 2p": 0.978, "Al 3p": 0.013}, "conduction": {"O 2s": 0.277, "O 2p": 0.113, "In 5s": 0.18, "In 5p": 0.006, "Al 3s": 0.157, "Al 3p": 0.015, "Ga 4s": 0.249}}, "gap_eV": {"r²SCAN": 3.573, "HSE06": 4.667, "dielectric-dependent hybrid": 5.926, "that hybrid with spin–orbit coupling": 5.926}, "structure_before_relaxing_A": {"symbols": ["O", "O", "O", "O", "O", "O", "O", "O", "O", "O", "O", "O", "In", "Al", "Al", "Al", "Al", "Ga", "Al", "Ga"], "cell": [[14.841328, 0.0, 0.0], [0.0, 3.035, 0.0], [3.36891, 0.0, 4.602574]], "positions": [[3.298603, 0.0, 0.998759], [10.719267, 1.5175, 0.998759], [13.133669, 0.0, 1.012566], [5.713005, 1.5175, 1.012566], [8.25406, 0.0, 1.219682], [15.674724, 1.5175, 1.219682], [9.956178, 0.0, 3.382892], [2.535514, 1.5175, 3.382892], [5.076569, 0.0, 3.590008], [12.497233, 1.5175, 3.590008], [14.911635, 0.0, 3.603816], [7.490971, 1.5175, 3.603816], [5.066265, 0.0, 0.027615], [12.486929, 1.5175, 0.027615], [13.143973, 0.0, 4.574959], [5.723309, 1.5175, 4.574959], [14.802639, 0.0, 1.771991], [7.381975, 1.5175, 1.771991], [3.407599, 0.0, 2.830583], [10.828263, 1.5175, 2.830583]]}, "structure_after_relaxing_A": {"symbols": ["O", "O", "O", "O", "O", "O", "O", "O", "O", "O", "O", "O", "In", "Al", "Al", "Al", "Al", "Ga", "Al", "Ga"], "cell": [[14.841328, 0.0, 0.0], [0.0, 3.035, 0.0], [3.456625, 0.0, 4.593504]], "positions": [[3.09232, -0.0, 1.077108], [10.867088, 1.5175, 0.927976], [13.202001, 0.0, 0.938814], [5.824981, 1.5175, 1.152467], [8.462025, 0.0, 1.195107], [15.569262, 1.5175, 1.241791], [10.209339, 0.0, 3.335897], [2.551023, 1.5175, 3.374839], [4.905148, -0.0, 3.690687], [12.702268, 1.5175, 3.634566], [15.001875, 0.0, 3.551631], [7.327352, 1.5175, 3.564406], [5.016019, -0.0, 0.004547], [12.52317, 1.5175, -0.029144], [13.374055, 0.0, 4.564669], [5.606505, 1.5175, 4.603252], [14.795574, -0.0, 1.745857], [7.540506, 1.5175, 1.708252], [3.325694, -0.0, 2.870076], [11.083319, 1.5175, 2.782238]]}}, {"material": "β-Al₁.₅In₀.₅O₃", "is_an_ordered_model_of_an_alloy": true, "strains_along_the_cell_vectors_in_the_plane_percent": [0.0, 0.0], "principal_strains_in_the_plane_percent": [0.0, 0.0], "strain_along_the_growth_percent": 0.34, "mean_bonds_A": {"In–O": 2.137, "Al–O": 1.968, "Al–O in tetrahedra": 1.774}, "electronic_permittivity_r2scan": 3.22, "share_of_exact_exchange": 0.311, "orbitals_of_the_edges_r2scan": {"valence": {"O 2p": 0.969, "Al 3p": 0.02}, "conduction": {"O 2s": 0.283, "O 2p": 0.093, "In 5s": 0.32, "In 5p": 0.021, "Al 3s": 0.275, "Al 3p": 0.008}}, "gap_eV": {"r²SCAN": 3.692, "HSE06": 4.751, "dielectric-dependent hybrid": 6.109, "that hybrid with spin–orbit coupling": 6.111}, "structure_before_relaxing_A": {"symbols": ["O", "O", "O", "O", "O", "O", "O", "O", "O", "O", "O", "O", "In", "Al", "In", "Al", "Al", "Al", "Al", "Al"], "cell": [[14.841328, 0.0, 0.0], [0.0, 3.035, 0.0], [3.413725, 0.0, 4.654295]], "positions": [[3.308328, 0.0, 1.009982], [10.728992, 1.5175, 1.009982], [13.143528, 0.0, 1.023945], [5.722864, 1.5175, 1.023945], [8.265936, 0.0, 1.233388], [15.6866, 1.5175, 1.233388], [9.989117, 0.0, 3.420907], [2.568453, 1.5175, 3.420907], [5.111525, 0.0, 3.63035], [12.532189, 1.5175, 3.63035], [14.946725, 0.0, 3.644313], [7.526061, 1.5175, 3.644313], [5.066534, 0.0, 0.027926], [12.487198, 1.5175, 0.027926], [13.188519, 0.0, 4.626369], [5.767855, 1.5175, 4.626369], [14.819893, 0.0, 1.791904], [7.399229, 1.5175, 1.791904], [3.435161, 0.0, 2.862392], [10.855825, 1.5175, 2.862392]]}, "structure_after_relaxing_A": {"symbols": ["O", "O", "O", "O", "O", "O", "O", "O", "O", "O", "O", "O", "In", "Al", "In", "Al", "Al", "Al", "Al", "Al"], "cell": [[14.841328, 0.0, 0.0], [0.0, 3.035, 0.0], [3.441089, 0.0, 4.67021]], "positions": [[3.128133, -0.0, 1.096273], [11.003571, 1.5175, 1.046685], [13.329655, 0.0, 0.91455], [5.770814, 1.5175, 1.138775], [8.13535, -0.0, 1.386156], [15.643293, 1.5175, 1.258629], [10.147067, 0.0, 3.284053], [2.639124, 1.5175, 3.411581], [4.952761, -0.0, 3.75566], [12.511603, 1.5175, 3.531435], [15.154283, 0.0, 3.573937], [7.278845, 1.5175, 3.623524], [5.000464, -0.0, -0.029887], [12.659729, 1.5175, -0.028938], [13.281952, 0.0, 4.700096], [5.622688, 1.5175, 4.699148], [14.89309, 0.0, 1.77429], [7.336293, 1.5175, 1.852327], [3.389327, -0.0, 2.895919], [10.946124, 1.5175, 2.817883]]}}], "superlattice": {"thicknesses_A": {"β-Al₁.₂₅In₀.₂₅Ga₀.₅O₃": 13.8, "β-Al₁.₅In₀.₅O₃": 14.0}, "atoms_held": [1, 4, 7, 10, 13, 16, 19, 22, 25, 28, 31, 34, 37, 40, 43, 46, 49, 52, 55, 58, 61, 64, 67, 70, 73, 76, 79, 82, 85, 88, 91, 94, 97, 100, 103, 106, 109, 112, 115, 118], "structure_before_relaxing_A": {"symbols": ["O", "O", "O", "O", "O", "O", "O", "O", "O", "O", "O", "O", "O", "O", "O", "O", "O", "O", "O", "O", "O", "O", "O", "O", "O", "O", "O", "O", "O", "O", "O", "O", "O", "O", "O", "O", "In", "In", "In", "Al", "Al", "Al", "Al", "Al", "Al", "Al", "Al", "Al", "Al", "Al", "Al", "Ga", "Ga", "Ga", "Al", "Al", "Al", "Ga", "Ga", "Ga", "O", "O", "O", "O", "O", "O", "O", "O", "O", "O", "O", "O", "O", "O", "O", "O", "O", "O", "O", "O", "O", "O", "O", "O", "O", "O", "O", "O", "O", "O", "O", "O", "O", "O", "O", "O", "In", "In", "In", "Al", "Al", "Al", "In", "In", "In", "Al", "Al", "Al", "Al", "Al", "Al", "Al", "Al", "Al", "Al", "Al", "Al", "Al", "Al", "Al"], "cell": [[14.841328, 0.0, 0.0], [0.0, 3.035, 0.0], [5.851814, 0.0, 27.791142]], "positions": [[3.09232, 0.0, 1.077108], [6.548945, 0.0, 5.670612], [10.00557, 0.0, 10.264116], [10.867088, 1.5175, 0.927976], [14.323713, 1.5175, 5.52148], [2.93901, 1.5175, 10.114984], [13.202001, 0.0, 0.938814], [1.817298, 0.0, 5.532318], [5.273923, 0.0, 10.125822], [5.824981, 1.5175, 1.152467], [9.281606, 1.5175, 5.745971], [12.738231, 1.5175, 10.339475], [8.462025, 0.0, 1.195107], [11.91865, 0.0, 5.788611], [15.375275, 0.0, 10.382115], [0.727934, 1.5175, 1.241791], [4.184559, 1.5175, 5.835295], [7.641184, 1.5175, 10.428799], [10.209339, 0.0, 3.335897], [13.665964, 0.0, 7.929401], [17.122589, 0.0, 12.522905], [2.551023, 1.5175, 3.374839], [6.007648, 1.5175, 7.968343], [9.464273, 1.5175, 12.561847], [4.905148, 0.0, 3.690687], [8.361773, 0.0, 8.284191], [11.818398, 0.0, 12.877695], [12.702268, 1.5175, 3.634566], [16.158893, 1.5175, 8.22807], [4.77419, 1.5175, 12.821574], [15.001875, 0.0, 3.551631], [3.617172, 0.0, 8.145135], [7.073797, 0.0, 12.738639], [7.327352, 1.5175, 3.564406], [10.783977, 1.5175, 8.15791], [14.240602, 1.5175, 12.751414], [5.016019, 0.0, 0.004547], [8.472644, 0.0, 4.598051], [11.929269, 0.0, 9.191555], [18.374984, 1.5175, 27.761998], [1.138467, 1.5175, 4.56436], [4.595092, 1.5175, 9.157864], [13.374055, 0.0, 4.564669], [1.989352, 0.0, 9.158173], [5.445977, 0.0, 13.751677], [5.606505, 1.5175, 4.603252], [9.06313, 1.5175, 9.196756], [12.519755, 1.5175, 13.79026], [14.795574, 0.0, 1.745857], [3.410871, 0.0, 6.339361], [6.867496, 0.0, 10.932865], [7.540506, 1.5175, 1.708252], [10.997131, 1.5175, 6.301756], [14.453756, 1.5175, 10.89526], [3.325694, 0.0, 2.870076], [6.782319, 0.0, 7.46358], [10.238944, 0.0, 12.057084], [11.083319, 1.5175, 2.782238], [14.539944, 1.5175, 7.375742], [3.155241, 1.5175, 11.969246], [13.498008, 0.0, 14.876785], [16.939097, 0.0, 19.546995], [5.538858, 0.0, 24.217205], [6.532118, 1.5175, 14.827197], [9.973207, 1.5175, 19.497407], [13.414296, 1.5175, 24.167617], [8.858202, 0.0, 14.695062], [12.299291, 0.0, 19.365272], [15.74038, 0.0, 24.035482], [16.140689, 1.5175, 14.919287], [4.74045, 1.5175, 19.589497], [8.181539, 1.5175, 24.259707], [3.663897, 0.0, 15.166668], [7.104986, 0.0, 19.836878], [10.546075, 0.0, 24.507088], [11.17184, 1.5175, 15.039141], [14.612929, 1.5175, 19.709351], [18.054018, 1.5175, 24.379561], [5.675614, 0.0, 17.064565], [9.116703, 0.0, 21.734775], [12.557792, 0.0, 26.404985], [13.008999, 1.5175, 17.192093], [16.450088, 1.5175, 21.862303], [19.891177, 1.5175, 26.532513], [15.322636, 0.0, 17.536172], [18.763725, 0.0, 22.206382], [7.363486, 0.0, 26.876592], [8.04015, 1.5175, 17.311947], [11.481239, 1.5175, 21.982157], [14.922328, 1.5175, 26.652367], [10.68283, 0.0, 17.354449], [14.123919, 0.0, 22.024659], [17.565008, 0.0, 26.694869], [17.64872, 1.5175, 17.404036], [6.248481, 1.5175, 22.074246], [9.68957, 1.5175, 26.744456], [15.370339, 0.0, 13.750625], [3.9701, 0.0, 18.420835], [7.411189, 0.0, 23.091045], [8.188276, 1.5175, 13.751574], [11.629365, 1.5175, 18.421784], [15.070454, 1.5175, 23.091994], [8.810499, 0.0, 18.480608], [12.251588, 0.0, 23.150818], [9.840863, 0.0, 0.029886], [15.992563, 1.5175, 18.47966], [19.433652, 1.5175, 23.14987], [2.181599, 1.5175, 0.028938], [10.421637, 0.0, 15.554802], [13.862726, 0.0, 20.225012], [17.303815, 0.0, 24.895222], [17.706168, 1.5175, 15.632839], [6.305929, 1.5175, 20.303049], [9.747018, 1.5175, 24.973259], [13.759202, 0.0, 16.676431], [17.200291, 0.0, 21.346641], [5.800052, 0.0, 26.016851], [6.474671, 1.5175, 16.598395], [9.91576, 1.5175, 21.268605], [13.356849, 1.5175, 25.938815]]}, "structure_after_relaxing_A": {"symbols": ["O", "O", "O", "O", "O", "O", "O", "O", "O", "O", "O", "O", "O", "O", "O", "O", "O", "O", "O", "O", "O", "O", "O", "O", "O", "O", "O", "O", "O", "O", "O", "O", "O", "O", "O", "O", "In", "In", "In", "Al", "Al", "Al", "Al", "Al", "Al", "Al", "Al", "Al", "Al", "Al", "Al", "Ga", "Ga", "Ga", "Al", "Al", "Al", "Ga", "Ga", "Ga", "O", "O", "O", "O", "O", "O", "O", "O", "O", "O", "O", "O", "O", "O", "O", "O", "O", "O", "O", "O", "O", "O", "O", "O", "O", "O", "O", "O", "O", "O", "O", "O", "O", "O", "O", "O", "In", "In", "In", "Al", "Al", "Al", "In", "In", "In", "Al", "Al", "Al", "Al", "Al", "Al", "Al", "Al", "Al", "Al", "Al", "Al", "Al", "Al", "Al"], "cell": [[14.841328, 0.0, 0.0], [0.0, 3.035, 0.0], [5.851814, 0.0, 27.791142]], "positions": [[3.084786, 0.0, 1.065549], [6.548945, 0.0, 5.670612], [10.009368, 0.0, 10.275874], [11.048915, 1.5175, 0.974406], [14.323713, 1.5175, 5.52148], [2.944011, 1.5175, 10.117633], [13.302334, 0.0, 0.884103], [1.817298, 0.0, 5.532318], [5.279957, 0.0, 10.14227], [5.671994, 1.5175, 1.117219], [9.281606, 1.5175, 5.745971], [12.75165, 1.5175, 10.347124], [8.219072, 0.0, 1.311417], [11.91865, 0.0, 5.788611], [15.373718, 0.0, 10.377177], [0.766623, 1.5175, 1.250792], [4.184559, 1.5175, 5.835295], [7.641093, 1.5175, 10.449471], [10.190152, 0.0, 3.299556], [13.665964, 0.0, 7.929401], [17.104833, 0.0, 12.506895], [2.559341, 1.5175, 3.373594], [6.007648, 1.5175, 7.968343], [9.456914, 1.5175, 12.58101], [4.912188, 0.0, 3.689789], [8.361773, 0.0, 8.284191], [11.834507, 0.0, 12.890687], [12.720752, 1.5175, 3.65517], [16.158893, 1.5175, 8.22807], [4.734712, 1.5175, 12.884958], [15.010761, 0.0, 3.55445], [3.617172, 0.0, 8.145135], [7.046725, 0.0, 12.791392], [7.275095, 1.5175, 3.631277], [10.783977, 1.5175, 8.15791], [14.266165, 1.5175, 12.77513], [4.959851, 0.0, -0.08196], [8.472644, 0.0, 4.598051], [11.931797, 0.0, 9.209956], [18.509348, 1.5175, 27.706422], [1.138467, 1.5175, 4.56436], [4.601171, 1.5175, 9.172117], [13.391714, 0.0, 4.582798], [1.989352, 0.0, 9.158173], [5.403539, 0.0, 13.810871], [5.600326, 1.5175, 4.63289], [9.06313, 1.5175, 9.196756], [12.547563, 1.5175, 13.801831], [14.843647, 0.0, 1.746372], [3.410871, 0.0, 6.339361], [6.870021, 0.0, 10.973805], [7.325528, 1.5175, 1.798876], [10.997131, 1.5175, 6.301756], [14.466034, 1.5175, 10.918488], [3.337553, 0.0, 2.858073], [6.782319, 0.0, 7.46358], [10.239213, 0.0, 12.082875], [11.113213, 1.5175, 2.822472], [14.539944, 1.5175, 7.375742], [3.143104, 1.5175, 11.977909], [13.504113, 0.0, 14.88686], [16.939097, 0.0, 19.546995], [5.53413, 0.0, 24.202853], [6.357013, 1.5175, 14.786151], [9.973207, 1.5175, 19.497407], [13.407532, 1.5175, 24.164025], [8.767845, 0.0, 14.738979], [12.299291, 0.0, 19.365272], [15.732138, 0.0, 24.021525], [16.279118, 1.5175, 14.941925], [4.74045, 1.5175, 19.589497], [8.167142, 1.5175, 24.248681], [3.896565, 0.0, 15.055025], [7.104986, 0.0, 19.836878], [10.541677, 0.0, 24.504661], [11.136793, 1.5175, 15.032964], [14.612929, 1.5175, 19.709351], [18.050435, 1.5175, 24.35939], [5.692922, 0.0, 17.100931], [9.116703, 0.0, 21.734775], [12.56284, 0.0, 26.410062], [13.004957, 1.5175, 17.195341], [16.450088, 1.5175, 21.862303], [19.895768, 1.5175, 26.508012], [15.321604, 0.0, 17.53532], [18.763725, 0.0, 22.206382], [7.342977, 0.0, 26.863941], [8.029962, 1.5175, 17.276556], [11.481239, 1.5175, 21.982157], [14.944697, 1.5175, 26.606742], [10.675707, 0.0, 17.351322], [14.123919, 0.0, 22.024659], [17.585977, 0.0, 26.645158], [17.708255, 1.5175, 17.338619], [6.248481, 1.5175, 22.074246], [9.654811, 1.5175, 26.716665], [15.418614, 0.0, 13.827327], [3.9701, 0.0, 18.420835], [7.408384, 0.0, 23.071353], [8.055446, 1.5175, 13.811458], [11.629365, 1.5175, 18.421784], [15.064007, 1.5175, 23.079024], [8.795346, 0.0, 18.459093], [12.251588, 0.0, 23.150818], [9.878275, 0.0, -0.021433], [15.997649, 1.5175, 18.455518], [19.433652, 1.5175, 23.14987], [2.149414, 1.5175, 0.01494], [10.376908, 0.0, 15.552726], [13.862726, 0.0, 20.225012], [17.299832, 0.0, 24.857402], [17.899934, 1.5175, 15.546279], [6.305929, 1.5175, 20.303049], [9.733585, 1.5175, 24.948596], [13.750957, 0.0, 16.685936], [17.200291, 0.0, 21.346641], [5.796274, 0.0, 25.989675], [6.443688, 1.5175, 16.571368], [9.91576, 1.5175, 21.268605], [13.364143, 1.5175, 25.932703]]}}, "run_times": ["r²SCAN relaxation of a strained layer in the DFT code, 2 runs (20 atoms): 36 to 75 s each on 16 vCPUs (Intel Xeon).", "r²SCAN bands and permittivity of a strained layer in the DFT code, 2 runs (20 atoms): 61 to 107 s each on 16 vCPUs (Intel Xeon).", "r²SCAN, HSE06, dielectric-dependent hybrid and spin–orbit levels of a strained layer in the DFT code, 2 runs (20 atoms): 54 to 102 s each on 16 vCPUs (AMD EPYC, Intel Xeon).", "r²SCAN relaxation of the superlattice (120 atoms): 96 s on 16 vCPUs (Intel Xeon)."]}